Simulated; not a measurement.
{"formula": "RuRhPt6", "space_group": "C2/m", "property": "plasma frequency and Fermi velocity", "method": {"name": "r²SCAN", "program": "The DFT code and BoltzTraP2 26.3.1", "known_error": "In our tests on 28 metals, its plasma frequencies missed the measured ones by 13% in the median and were mostly too high, most of all in the magnets Fe and FeSn, at 1.7 and 2.6 times the measured."}, "notes": ["BoltzTraP2 interpolated the bands from 10918 irreducible k-points. The sums over the Fermi surface are at 300 K, without spin–orbit coupling. The plasma frequency is Drude's, unscreened. All electrons are taken to have one mean free path λ, which isn't calculated. Correlations that make electrons heavier are left out.", "These are the figures of the magnetic order that is given, and can change much with that order.", "The remaining notes are on the crystal's structure and ground state.", "The magnetic orders were compared without spin–orbit coupling, which is strong on Ru, and can change which is lowest.", "r²SCAN can give a metal moments that are too large, or that the real one lacks, and can choose the wrong order."], "caution": "Some of these results are doubtful; see the notes after them.", "values": {"plasma_frequency_eV": 5.22, "rms_fermi_velocity_1e5_m_per_s": 3.42, "resistivity_times_mean_free_path_1e-16_ohm_m2": 7.08, "lowest_plasma_frequency_eV": 4.9, "highest_plasma_frequency_eV": 5.42, "resistivity_times_mean_free_path_along_best_axis_1e-16_ohm_m2": 6.65, "resistivity_times_mean_free_path_along_worst_axis_1e-16_ohm_m2": 7.85, "spin_polarisation_of_current_percent": 22}, "structure": {"cell": {"a": 8.772, "b": 3.899, "c": 7.795, "beta": 116.42}, "sites": [["Ru", "2a", 0, 0, 0], ["Rh", "2c", 0, 0, 0.5], ["Pt", "4i", 0.2498, 0, 0.8756], ["Pt", "4i", 0.2505, 0, 0.3746], ["Pt", "4i", 0.4989, 0, 0.7529]], "relaxed_in": "r²SCAN", "starting_structure": "a calculated one from the Alexandria database"}, "ground_state": {"method": "r²SCAN", "program": "dft", "energy_above_hull_meV_per_atom": 16, "magnetic_order": "ferromagnetic"}, "notes_on_the_results": {"notes": ["The plasma frequency is 5.42 eV at 4° from c, 5.33 along b and 4.90 at 4° from the normal to the bc plane, with a root mean square of 5.22.", "The resistivity times λ is 6.65 × 10⁻¹⁶ Ω m² along b, 6.84 at 4° from c and 7.85 at 4° from the normal to the bc plane, with a harmonic mean of 7.08.", "The mean plasma frequency is 4.08 eV for the majority spin and 3.26 eV for the minority spin, which add in squares. In these sums the two spins have 0.85 and 0.48 states per eV and atom, with root-mean-square velocities of 3.34 and 3.56 × 10⁵ m/s. With one relaxation time, the current's spin polarisation is 22%, in favour of the majority spin.", "These figures aren't quite converged: between the two densest k-meshes that were used, the lowest, the middle and the highest plasma frequency differ by 0.14, 0.17 and 0.20 eV, and their root mean square by 3%."]}, "run_times": {"this_property": ["r²SCAN single point with band energies, 37 runs (8 atoms, 864 k-points, spin-polarised): from 27 s (bands at 519 k-points) to 48 s (bands at 320 k-points) on 16 vCPUs, summing to 23 min.", "BoltzTraP2, band interpolation and Boltzmann transport, 3 runs (8 atoms): from 7 s (17 bands, 163 irreducible k-points) to 31 s (21 bands, 1,363 irreducible k-points) on 4 vCPUs (AMD EPYC), summing to 50 s.", "BoltzTraP2, band interpolation and Boltzmann transport, 2 runs (8 atoms): 53 s (21 bands, 3,727 irreducible k-points) and 6.4 min (22 bands, 10,918 irreducible k-points) on 32 vCPUs (AMD EPYC).", "Together these used 10 vCPU-hours."]}}